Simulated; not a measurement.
{"formula": "YP5O14", "space_group": "C2/c", "property": "point defect", "of": {"defect": "interstitial Li"}, "method": {"name": "HSE06 supercell at one k-point, with the atoms held where r²SCAN left them after a search in PBEsol, and corrected for its size", "program": "VASP 6.6.1, with our DFT code for the band gap and the permittivities, and pydefect 0.10.1 for the correction"}, "notes": ["Charges from +1 to −1 were calculated, in a supercell of 80 atoms whose images lie 9.1 Å apart. There, at one mean-value k-point, away from Γ, VASP relaxed seven defect structures with PBEsol, and then, with r²SCAN, the best at each charge that the defect held. A relaxation stops, often at its first step in the second functional, once it is predicted to gain under 4 meV more in the first or 8 meV in the second, and that gain is counted. One that runs out of steps may have up to 50 meV left. The size correction (after Kumagai and Oba) uses a static permittivity of 5.6 to 6.1 by axis.", "Only its likeliest places were calculated, so a lower one may have been missed. Only the nearest neighbours are listed, so longer bonds may be left out.", "The remaining notes are on the crystal's structure and ground state.", "The gap in r²SCAN is typically 20 to 30% too narrow, by our tests."], "caution": "Some of these results are doubtful; see the notes after them.", "values": {"host_band_gap_eV": 7.5, "stable_charges": [1], "further_charges_may_be_stable": true, "transition_levels": []}, "structure": {"cell": {"a": 12.919, "b": 12.791, "c": 12.467, "beta": 91.43}, "sites": [["Y", "4e", 0, 0.0201, 0.25], ["Y", "4e", 0, 0.4684, 0.25], ["P", "8f", 0.0239, 0.3486, 0.5336], ["P", "8f", 0.146, 0.034, 0.9996], ["P", "8f", 0.1488, 0.1683, 0.6029], ["P", "8f", 0.1779, 0.2483, 0.2605], ["P", "8f", 0.1823, 0.3632, 0.8906], ["O", "8f", 0.0239, 0.3983, 0.4273], ["O", "8f", 0.0602, 0.4028, 0.6327], ["O", "8f", 0.0769, 0.0655, 0.087], ["O", "8f", 0.0855, 0.2393, 0.5223], ["O", "8f", 0.0899, 0.1287, 0.693], ["O", "8f", 0.0918, 0.3019, 0.9437], ["O", "8f", 0.113, 0.038, 0.8863], ["O", "8f", 0.1161, 0.1549, 0.2844], ["O", "8f", 0.1291, 0.3491, 0.2322], ["O", "8f", 0.1527, 0.4516, 0.8219], ["O", "8f", 0.1935, 0.0822, 0.5273], ["O", "8f", 0.2419, 0.2731, 0.8348], ["O", "8f", 0.2441, 0.2375, 0.636], ["O", "8f", 0.2496, 0.3966, 0.9916]], "relaxed_in": "r²SCAN", "starting_structure": "a calculated one from the Materials Project"}, "ground_state": {"method": "r²SCAN", "program": "our DFT code", "energy_above_hull_meV_per_atom": 0, "magnetic_order": "none"}, "notes_on_the_results": {"notes": ["VASP then ran HSE06 on three of the defect's structures and on the perfect cell, with the atoms held. Those are the states that were stable in r²SCAN or might become so, and the hybrid hasn't tested any other charge. The valence-band top is the perfect cell's highest level, moved by r²SCAN's step from its k-point to the true top, and the gap of 7.5 eV is HSE06's by our DFT code.", "The study in r²SCAN has these doubts. A charge more negative than 0 would be unusual for this defect, and isn't counted. Whether a charge more negative than +1 is stable isn't known, since that turns on an energy that this method can't give. The hybrid ran only on its structures, so a level beside a charge of −1 isn't settled here either.", "As the Fermi level rises through the gap, the defect's charge seems to go from +1 to −1. (+1/−1) isn't settled, and came out 5.19 eV above the valence-band top and 2.31 eV below the conduction-band bottom. It takes more than one electron at once (negative U), and there the charge 0 lies 0.61 eV higher.", "Counting from the valence-band top, the study from r²SCAN's energies, in the same gap, has (+1/−1) at 5.10 eV. Not all of that study's levels are settled.", "At a charge of +1, it has 4 O at 2.00 to 2.38 Å. At a charge of −1, it has 3 O at 1.87 to 2.05 Å, and one O atom has moved 1.4 Å towards it.", "At a charge of −1 the defect has more electrons than its kind usually holds. The extra electrons may be trapped on the host's atoms beside it, and no run shows whether they would be lower if trapped far away.", "HSE06 often makes so wide a gap too narrow, by a few tenths of an eV or, in the widest, by over 2 eV, so levels may lie further from one edge or both than is given, and one just inside the true gap may be missed."], "on_the_method": {"known_error": "This sort of defect wasn't checked systematically, but donors' levels deeper than 0.1 eV were 0.3 eV from measured ones on average, and anion vacancies' 0.5 eV."}}, "run_times": {"this_property": ["Our DFT code, r²SCAN single point (80 atoms, 12 k-points): 15 s on 16 vCPUs (AMD EPYC).", "Our DFT code, HSE06 single point with band energies (80 atoms, 9 k-points, bands at 1 k-point): 5.8 min on 32 vCPUs (AMD EPYC).", "Our DFT code, r²SCAN single point with band energies (80 atoms, 30 k-points, bands at 4 k-points): 22 s on 16 vCPUs (AMD EPYC).", "Our DFT code, r²SCAN DFPT Γ-point phonons, permittivity and Born charges with their ground state (80 atoms, 12 k-points, further k-points of its own for the field's response): 7.9 min on 16 vCPUs (AMD EPYC).", "pydefect, finite-size charge corrections, 9 runs: 2 to 3 s each on 4 vCPUs, summing to 19 s.", "Its runs, timed or not, include those on the perfect crystal, and the semilocal search for the defect's structures."]}}